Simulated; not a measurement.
{"material": "amorphous SiO₂/largely crystalline HfO₂ with an oxide layer of 50% Lu and 50% Nd", "family": "dipole layers between amorphous silica and largely crystalline hafnia", "design": {"dopant": "Lu", "codopant": "Nd", "share": 50}, "added_cations_1e14_per_cm2": {"Lu": 3.63, "Nd": 3.63}, "method": "Learned potentials made this structure. NEP89 quenched the two films, and PET-MAD relaxed them, and then, with every mass set to 25 u, melted the middle of the stack at 5000 K, held it at 3200 K for 4.5 ps, cooled it to 1400 K in 9 ps and then to 100 K, and relaxed it. r²SCAN in our DFT code at 500 eV (PAW, Γ point, dipole correction) then relaxed it for up to 12 steps, towards 0.12 eV/Å. Atoms tagged 0 stayed where the potentials put them, and those tagged 2 moved as one body. The undoped stacks' and crystalline oxides' values were calculated beforehand in our DFT code, with the same PAW files. A threshold shift is the vacuum step of a blank, which is the same stack with a layer of HfO₂, less this stack's. The learned potential is poor for open 4f shells, so it melted La in place of Nd, and only the DFT relaxation tells the two apart. There Nd is trivalent, with its 4f electrons held in the core, so their levels are left out of the gap.", "check_against_measurements": "This method missed its check: for six elements, differences between mean shifts were 0.32 V off, where 0.25 was allowed and predicting no change gives 0.44. That supports a large change's direction, and not its size. The other quantities are unchecked. No measured shift was compared for Lu. No measured shift was compared for Nd.", "limits": "There is no silicon channel, gate metal or fixed charge, and the layer was put at the interface by hand. The potentials have no explicit long-range electrostatics. PET-MAD's energies favour large dipoles more than r²SCAN's do, so it probably exaggerates differences between layers. The slab's free faces can set its gap. The melt's height is fixed by an assumed volume for each oxide, which the added thickness mostly repeats.", "note": "This is one small glass. Its step scatters from glass to glass by 0.6 to 1.2 V, depending on the layer, so only the mean of many is a prediction. A state's shares are as our DFT code divides it among the atoms, and another division would give other shares.", "caution": "Some of these results are doubtful; see the notes after them.", "zero_of_the_shifts": "The blank only adds HfO₂ to HfO₂, which should shift nothing, yet its vacuum step lies 0.26 ± 0.05 V from that of the stack with no layer, for an unknown cause. So the zero of these shifts is unsure by about that much, and those from the blank were mostly more negative than the measured ones.", "threshold_shift_of_all_cells_V": {"mean": -0.295, "standard_error": 0.064, "cells": 128, "mean_from_the_stack_with_no_layer": -0.03}, "r2SCAN": {"vacuum_step_hafnia_less_silica_eV": -1.309, "slab_gap_eV": 4.384, "highest_filled_state_shares": {"O": 0.94, "Si": 0.0, "Hf": 0.04, "Lu": 0.01, "Nd": 0.02}, "lowest_empty_state_shares": {"O": 0.39, "Si": 0.0, "Hf": 0.6, "Lu": 0.0, "Nd": 0.0}, "threshold_shift_V": -0.119, "largest_force_left_eV_per_angstrom": 0.201, "dopants": {"Lu": {"effective_coordination_number": 5.26, "oxygen_bond_angstrom": 2.173, "share_of_its_oxygens_on_Si": 0.5, "share_of_its_oxygens_on_Hf": 0.55}, "Nd": {"effective_coordination_number": 5.77, "oxygen_bond_angstrom": 2.404, "share_of_its_oxygens_on_Si": 0.52, "share_of_its_oxygens_on_Hf": 0.61}}, "Si_O_Si_bridges": 40, "oxygens_on_one_Si": 16, "O_O_bonds": 0}, "structure_from_the_learned_potentials": {"cell_angstrom": [10.5, 10.5, 29.0], "elements": "O Si Si Si O O O Si O O O Si Si O Si O Si Si Si O Si O O Si O O O Si Si O O O O O Si O O Si O O Si O O O O Si O O Si O O O O Si O Si O O O Si Si O O Si O O O O O O O O O O O O O O O Hf O O O Hf O O O Hf O O Hf O Hf O O O O Hf O O O Hf O O Hf O O Hf Hf Hf O O O Hf O Hf O O O O O Hf Hf Hf Hf O O O Hf Hf O O Hf O O O Hf Hf Hf O Hf O O O Lu Nd O O O O O O Nd O O Nd Lu O O O O Lu Nd Lu", "tags": "00111100000110111001000110100110001110100111110011010100111110001101111012212111111212121221211121122221122121122121221212122111122212221121222111111111111111111111", "positions_angstrom": [[3.377, 3.662, 5.833], [4.443, 4.417, 6.817], [7.206, 6.603, 9.03], [4.54, 1.767, 11.717], [8.284, 9.672, 11.648], [0.281, 8.246, 12.426], [4.053, 10.207, 8.282], [3.452, 9.07, 7.279], [10.32, 10.194, 5.647], [0.429, 7.787, 6.93], [9.6, 4.135, 7.145], [5.496, 8.255, 13.746], [4.862, 9.919, 9.691], [0.727, 4.237, 5.19], [9.09, 4.063, 13.792], [4.246, 0.477, 10.749], [1.12, 7.367, 11.372], [1.226, 7.245, 8.279], [0.24, 4.218, 8.263], [1.0, 5.76, 11.596], [5.361, 7.169, 6.762], [0.87, 9.965, 8.102], [9.397, 2.346, 5.156], [7.968, 9.464, 10.068], [0.706, 1.342, 10.004], [4.699, 8.564, 6.375], [7.001, 5.61, 10.344], [9.644, 3.925, 5.558], [10.428, 0.563, 8.777], [4.064, 8.876, 14.224], [9.08, 10.355, 9.298], [4.219, 6.012, 6.694], [7.773, 5.666, 7.789], [6.551, 6.678, 5.77], [0.898, 2.893, 10.503], [4.626, 3.125, 10.813], [10.228, 3.684, 9.68], [0.819, 9.331, 6.602], [8.196, 1.778, 16.411], [2.749, 7.837, 8.117], [1.814, 3.294, 6.036], [8.072, 7.878, 9.601], [3.448, 1.662, 12.923], [5.105, 1.299, 20.225], [3.181, 4.282, 18.151], [4.118, 7.239, 11.152], [6.019, 4.172, 6.425], [0.948, 5.666, 8.375], [6.772, 2.504, 16.727], [6.488, 10.049, 9.652], [9.992, 1.498, 7.524], [6.26, 1.498, 17.946], [1.41, 1.772, 5.626], [3.784, 4.18, 9.931], [2.364, 9.515, 6.151], [7.235, 5.285, 6.28], [2.59, 4.582, 13.504], [2.278, 3.629, 10.122], [0.801, 7.719, 9.806], [7.179, 5.21, 11.95], [1.194, 4.629, 12.757], [4.112, 3.984, 8.342], [5.928, 7.349, 8.289], [10.37, 1.303, 5.942], [5.212, 7.436, 12.34], [8.296, 3.995, 12.339], [1.483, 3.366, 7.634], [5.943, 2.728, 15.386], [4.506, 8.414, 10.128], [1.426, 3.338, 16.115], [3.989, 5.746, 10.452], [8.346, 4.826, 5.163], [9.431, 8.137, 15.278], [3.305, 5.244, 22.026], [10.303, 10.493, 22.023], [8.488, 1.259, 19.984], [6.803, 7.771, 21.836], [1.265, 3.922, 19.57], [9.95, 3.711, 17.688], [3.422, 7.84, 19.706], [5.004, 6.518, 20.15], [1.528, 1.48, 20.252], [1.701, 6.185, 16.204], [10.304, 3.77, 23.412], [0.211, 8.986, 18.076], [8.552, 2.476, 23.784], [6.741, 6.483, 18.197], [1.554, 1.106, 22.306], [0.358, 0.484, 15.633], [5.053, 7.728, 23.792], [3.305, 3.768, 23.409], [8.536, 8.926, 19.705], [5.056, 1.105, 22.306], [3.887, 6.996, 17.924], [1.585, 7.015, 20.112], [0.18, 1.299, 17.988], [3.302, 2.517, 21.823], [1.856, 0.164, 17.211], [3.307, 1.466, 18.192], [1.558, 4.916, 23.843], [3.304, 10.49, 22.02], [8.554, 6.362, 22.323], [1.553, 2.476, 23.777], [1.996, 8.842, 15.974], [1.289, 4.727, 17.585], [8.554, 10.173, 23.84], [10.305, 5.246, 22.031], [6.722, 7.93, 19.646], [10.303, 9.025, 23.419], [0.392, 7.736, 16.453], [9.461, 2.49, 14.122], [5.054, 2.475, 23.778], [10.296, 2.521, 21.825], [10.195, 2.292, 16.059], [5.054, 4.915, 23.842], [10.181, 7.704, 19.704], [10.295, 7.772, 21.837], [8.551, 7.73, 23.798], [5.021, 9.084, 20.135], [6.803, 2.519, 21.824], [8.289, 4.582, 15.102], [8.553, 1.109, 22.309], [6.777, 2.668, 19.747], [5.056, 6.357, 22.32], [6.805, 3.768, 23.411], [10.297, 6.389, 18.022], [5.091, 3.806, 19.704], [2.948, 0.828, 15.651], [4.854, 0.028, 18.712], [3.304, 9.024, 23.415], [6.806, 5.244, 22.028], [1.555, 10.171, 23.837], [10.274, 2.529, 19.646], [5.053, 10.171, 23.838], [1.551, 7.729, 23.79], [8.556, 4.917, 23.844], [5.02, 5.282, 18.221], [3.094, 2.814, 19.674], [6.804, 9.023, 23.418], [8.472, 3.76, 19.866], [1.554, 6.358, 22.32], [6.805, 10.491, 22.023], [3.302, 7.769, 21.835], [3.066, 9.478, 18.484], [6.298, 5.141, 14.763], [2.238, 10.183, 13.825], [6.436, 9.347, 18.106], [6.778, 9.246, 13.746], [4.654, 5.13, 16.159], [5.696, 7.158, 14.928], [7.834, 6.435, 12.789], [0.772, 3.147, 12.088], [8.58, 10.343, 17.946], [6.017, 1.615, 12.342], [8.602, 6.487, 20.156], [3.524, 3.055, 14.968], [3.646, 7.178, 15.839], [6.819, 3.867, 17.666], [5.877, 4.738, 12.776], [10.458, 4.926, 13.784], [2.681, 7.711, 11.754], [8.476, 5.207, 18.356], [7.706, 0.903, 13.273], [8.801, 8.138, 13.236]]}, "structure_after_r2SCAN": {"cell_angstrom": [10.5, 10.5, 29.0], "elements": "O Si Si Si O O O Si O O O Si Si O Si O Si Si Si O Si O O Si O O O Si Si O O O O O Si O O Si O O Si O O O O Si O O Si O O O O Si O Si O O O Si Si O O Si O O O O O O O O O O O O O O O Hf O O O Hf O O O Hf O O Hf O Hf O O O O Hf O O O Hf O O Hf O O Hf Hf Hf O O O Hf O Hf O O O O O Hf Hf Hf Hf O O O Hf Hf O O Hf O O O Hf Hf Hf O Hf O O O Lu Nd O O O O O O Nd O O Nd Lu O O O O Lu Nd Lu", "tags": "00111100000110111001000110100110001110100111110011010100111110001101111012212111111212121221211121122221122121122121221212122111122212221121222111111111111111111111", "positions_angstrom": [[3.377, 3.662, 5.833], [4.443, 4.417, 6.817], [7.21, 6.614, 9.001], [4.403, 1.674, 11.607], [8.127, 9.618, 11.644], [0.218, 8.22, 12.402], [4.053, 10.207, 8.282], [3.452, 9.07, 7.279], [10.32, 10.194, 5.647], [0.429, 7.787, 6.93], [9.6, 4.135, 7.145], [5.332, 7.937, 13.764], [4.844, 9.863, 9.666], [0.727, 4.237, 5.19], [8.977, 3.81, 13.62], [4.123, 0.353, 10.701], [1.031, 7.324, 11.331], [1.226, 7.245, 8.279], [0.24, 4.218, 8.263], [0.871, 5.745, 11.624], [5.361, 7.169, 6.762], [0.87, 9.965, 8.102], [9.397, 2.346, 5.156], [7.933, 9.459, 10.039], [0.696, 1.35, 10.005], [4.699, 8.564, 6.375], [6.963, 5.589, 10.247], [9.644, 3.925, 5.558], [10.428, 0.563, 8.777], [3.849, 8.43, 14.172], [9.086, 10.352, 9.333], [4.219, 6.012, 6.694], [7.773, 5.666, 7.789], [6.551, 6.678, 5.77], [0.851, 2.904, 10.502], [4.439, 3.055, 10.762], [10.178, 3.676, 9.667], [0.819, 9.331, 6.602], [7.883, 0.909, 15.809], [2.749, 7.837, 8.117], [1.814, 3.294, 6.036], [8.084, 7.884, 9.563], [3.264, 1.496, 12.758], [4.78, 0.316, 19.678], [2.832, 3.319, 17.561], [4.06, 7.186, 11.09], [6.019, 4.172, 6.425], [0.948, 5.666, 8.375], [6.434, 1.559, 16.242], [6.46, 10.022, 9.594], [9.992, 1.498, 7.524], [5.963, 0.496, 17.394], [1.41, 1.772, 5.626], [3.694, 4.165, 9.892], [2.364, 9.515, 6.151], [7.235, 5.285, 6.28], [2.485, 4.771, 13.602], [2.162, 3.71, 10.055], [0.739, 7.717, 9.784], [7.185, 5.158, 11.818], [1.108, 4.632, 12.796], [4.112, 3.984, 8.342], [5.928, 7.349, 8.289], [10.37, 1.303, 5.942], [5.156, 7.289, 12.259], [8.318, 3.975, 12.133], [1.483, 3.366, 7.634], [5.612, 1.797, 14.907], [4.484, 8.358, 10.09], [1.037, 2.687, 15.611], [3.886, 5.721, 10.397], [8.346, 4.826, 5.163], [8.921, 7.791, 15.295], [2.905, 4.26, 21.463], [9.904, 9.508, 21.46], [8.134, 0.306, 19.394], [6.404, 6.787, 21.273], [0.931, 2.962, 19.11], [9.624, 2.783, 17.27], [3.02, 6.917, 19.132], [4.605, 5.557, 19.601], [1.117, 0.487, 19.684], [1.389, 5.442, 16.013], [9.905, 2.786, 22.848], [-0.076, 8.102, 17.662], [8.153, 1.492, 23.22], [6.367, 5.531, 17.615], [1.155, 0.122, 21.742], [0.144, -0.167, 14.852], [4.654, 6.744, 23.228], [2.905, 2.784, 22.845], [8.152, 7.992, 19.08], [4.656, 0.121, 21.742], [3.537, 6.084, 17.4], [1.2, 6.009, 19.524], [-0.198, 0.34, 17.362], [2.903, 1.533, 21.259], [1.535, -0.689, 16.71], [2.971, 0.528, 17.753], [1.158, 3.932, 23.279], [2.905, 9.506, 21.457], [8.155, 5.378, 21.76], [1.154, 1.492, 23.213], [1.548, 8.072, 15.418], [0.907, 3.914, 17.222], [8.155, 9.188, 23.276], [9.906, 4.262, 21.467], [6.359, 6.989, 19.067], [9.904, 8.041, 22.855], [0.018, 6.938, 16.048], [9.224, 2.186, 13.748], [4.655, 1.49, 23.214], [9.897, 1.537, 21.261], [9.932, 1.506, 15.566], [4.655, 3.931, 23.278], [9.776, 6.781, 19.186], [9.896, 6.788, 21.274], [8.152, 6.745, 23.235], [4.649, 8.118, 19.571], [6.403, 1.535, 21.26], [8.124, 4.165, 14.963], [8.154, 0.125, 21.745], [6.426, 1.695, 19.207], [4.657, 5.373, 21.756], [6.406, 2.784, 22.848], [9.834, 5.52, 17.518], [4.712, 2.844, 19.187], [2.64, 0.206, 15.331], [4.514, -0.939, 18.161], [2.905, 8.04, 22.852], [6.407, 4.26, 21.465], [1.156, 9.187, 23.273], [9.88, 1.541, 19.099], [4.654, 9.187, 23.274], [1.152, 6.745, 23.227], [8.157, 3.933, 23.28], [4.633, 4.384, 17.768], [2.732, 1.878, 19.156], [6.405, 8.039, 22.854], [8.087, 2.819, 19.371], [1.155, 5.374, 21.756], [6.406, 9.507, 21.46], [2.902, 6.785, 21.271], [2.709, 8.55, 17.915], [6.141, 4.753, 14.608], [2.07, 9.668, 13.423], [6.081, 8.378, 17.543], [6.578, 8.98, 13.836], [4.384, 4.33, 15.677], [5.48, 6.699, 14.803], [7.832, 6.397, 12.628], [0.818, 3.15, 12.101], [8.203, 9.312, 17.236], [5.912, 1.579, 12.095], [8.174, 5.562, 19.619], [3.215, 2.468, 14.811], [3.224, 6.332, 15.242], [6.454, 2.901, 17.178], [5.884, 4.628, 12.585], [10.297, 4.766, 13.78], [2.603, 7.688, 11.689], [8.094, 4.256, 17.824], [7.327, 0.682, 13.289], [8.642, 8.112, 13.176]]}, "notes_on_the_results": {"known_limit": "Where our DFT code holds a lanthanide's 4f shell in the core, it uses pslibrary's PAW files with an added f projector. That projector was set by agreement with VASP, so a repeat in VASP isn't wholly independent. "}, "run_times": ["melt and quench of 2 cells with the learned potential PET-MAD, 64 runs (164 atoms): 2,451 to 6,297 s each on 4 vCPUs (AMD EPYC, Intel Xeon).", "r²SCAN relaxation in our DFT code, 128 runs (164 atoms): 128 to 1,250 s each on 16 vCPUs (AMD EPYC, Intel Xeon).", "HSE06 single point in our DFT code, 4 runs (164 atoms): 422 to 1,020 s each on 16 vCPUs (AMD EPYC, Intel Xeon)."]}